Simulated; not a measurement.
{"formula": "CoBr2", "space_group": "P-3m1", "property": "relaxed structure and ground state", "method": {"name": "r²SCAN", "program": "ABINIT 10.8.3", "in_general": "The crystal is relaxed with density functional theory in ABINIT, a plane-wave PAW code, using r²SCAN, a meta-GGA functional, with spin. DFT starts from a learned potential's guess (PET-MAD or PET-OMat) where that lies near the starting structure, and from the starting structure too where the guess goes far. A few collinear magnetic orders are tried wherever a moment survives, and the relaxation keeps the starting symmetry unless such an order lowers it. All this is at 0 K, for perfectly ordered crystals, without zero-point energy, spin–orbit coupling, a Hubbard U or long-range dispersion forces. ABINIT's PAW files are the JTH set, which was made with PBE."}, "values": {"volume_Å3_per_atom": 25.94, "density_g_per_cm3": 4.67, "formation_energy_eV_per_atom": -0.658, "band_gap_eV": 1.54, "least_direct_gap_eV": 1.61, "magnetic_order": "ferromagnetic", "net_spin_moment_μB_per_formula_unit": 3.0, "largest_atomic_spin_moment_μB": 2.59}, "structure": {"cell": {"a": 3.747, "c": 6.4}, "sites": [["Co", "1a", 0, 0, 0], ["Br", "2d", "1/3", "2/3", 0.2227]], "relaxed_in": "r²SCAN", "starting_structure": "a calculated one from the Materials Project", "before_relaxation": {"space_group": "P-3m1", "cell": {"a": 3.743, "c": 6.413}, "sites": [["Co", "1a", 0, 0, 0], ["Br", "2d", "1/3", "2/3", 0.222]]}}, "measured": ["Measured at an unlisted temperature: a = 3.728 Å and c = 6.169 Å (Wilkinson et al., Physical Review, 1959; COD 9016149). The relaxed volume is 4.8% larger. Only the cell is compared, since that entry's coordinates are uncertain."], "notes_on_the_results": {"notes": ["Relaxed CoBr₂: space group P-3m1, 3 atoms in the primitive cell, 25.94 Å³ per atom, 4.67 g/cm³", "Neighbours: Co has 6 Br at 2.59 Å [CoBr₆ octahedron]. Br has 3 Co at 2.59 Å. The shortest Co–Co distance is 3.75 Å.", "The strongest bonds, judged by their lengths, form layers, and the shortest contact between those is Br–Br at 4.16 Å.", "Formation energy: −0.658 eV per atom, from ferromagnetic fcc Co (space group Fm-3m, lower in r²SCAN than its usual form) and solid Br₂ (space group Cmce).", "Magnetism: undecided, since the lowest states are too close to rank with confidence. The results here are for one of them, which is ferromagnetic, with a net moment of 3.00 μB per formula unit (μ₀M = 0.449 T). The moments within atomic spheres, whose radii are about 0.4 of each atom's shortest bond and so grow with it, are Co 2.59, Br 0.14 μB.", "This is the lowest state found from four collinear starts (five more did not converge). On the structure relaxed from parallel spins, rougher runs with fewer k-points give the states these energies in meV per Co, by the share of Co–Co pairs that are opposed: none at 3.75 Å and half at 6.40 Å, −1.0; parallel, 0; 2/3 at 3.75 Å and all at 6.40 Å, +208; no moments, +1455. With each relaxed and with the full k-points, none of them lies lower. The best other state turns over less often than the simplest orders do, as with two layers up and two down, or unevenly, as with one spin in four. The lowest of those simplest orders lies at +208 meV per Co in the rougher runs. In the list, the states at +208 and +1455 are metals.", "Band gap (r²SCAN): 1.54 eV, from the top of the valence bands at A in the majority spin to the bottom of the conduction bands at K in the other. The least direct gap within one spin is 1.61 eV, at M."]}, "run_times": {"this_calculation": ["ABINIT, r²SCAN single point, 9 runs (light settings): from 26 s (3 atoms, 75 k-points) to 41 min (6 atoms, 36 k-points, spin-polarised) on 16 vCPUs, summing to 88 min.", "The learned potential PET-OMat, finite-difference Hessian to precondition DFT's relaxation, 8 runs: from 7 s to 12 s (both of those: 3 atoms) on 4 vCPUs, summing to 75 s.", "ABINIT, r²SCAN relaxation, 5 runs (spin-polarised): from 14 min (3 atoms, 288 k-points, 7 steps) to 4.8 h (6 atoms, 135 k-points, 4 steps) on 16 vCPUs, summing to 11 h.", "ABINIT, r²SCAN single point, with its SCF unconverged, 10 runs (spin-polarised, light settings): from 21 min (6 atoms, 36 k-points) to 4.2 h (12 atoms, 48 k-points) on 16 vCPUs, summing to 17 h.", "ABINIT, check of an input that wasn't run, unfinished, 7 runs: 1 to 2 s each on 16 vCPUs, summing to 10 s.", "ABINIT, r²SCAN relaxation, unconverged (3 atoms, 1,944 k-points, spin-polarised, 26 steps): 6.2 h on 16 vCPUs (AMD EPYC).", "ABINIT, r²SCAN relaxation, with its SCF unconverged, 4 runs (spin-polarised): from 2.9 h (6 atoms, 135 k-points) to 4.9 h (12 atoms, 128 k-points) on 16 vCPUs (AMD EPYC), summing to 15 h.", "ABINIT, r²SCAN single point with band energies, 2 runs (3 atoms, 288 k-points, spin-polarised): 3.6 min (bands at 188 k-points) and 3.8 min (bands at 235 k-points) on 16 vCPUs.", "Together these used 807 vCPU-hours."]}}